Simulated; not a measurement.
{"formula": "Tl3Pu2VSe6", "space_group": "C2/m", "property": "band gap", "method": {"name": "HSE06, without phonons or spin–orbit coupling", "program": "dft", "known_error": "We have no test on such magnets, and in our tests on four magnetic dioxides of actinides HSE06 missed the measured gap by 0.3 eV on average."}, "notes": ["The least direct gap is taken within one spin.", "Spin–orbit coupling, which is left out, may narrow or close this gap.", "In our tests on 202 insulators with thallium, it took 0.15 eV off the gap in the median, and up to 1.0.", "HSE06 can open a false gap in a magnetic chalcogenide, pnictide or intermetallic compound of V, Cr, Fe, Co or Ni that is really a metal, or make a real gap far too wide: in one of our tests three times the measured one.", "HSE06 with spin–orbit coupling isn't set up here for magnets.", "Coordinates of k are in the reciprocal axes of the conventional cell.", "The remaining notes are on the crystal's structure and ground state.", "A partly filled 5f shell has several states in r²SCAN, and a calculation can end in one that is up to 0.1 eV per atom above the lowest, with another gap and another ranking of the magnetic orders.", "r²SCAN puts the filled 5f levels of plutonium too high and the empty ones too low, which can close a gap, and then makes its magnetic order unreliable.", "Without a U, r²SCAN+rVV10 can turn an insulating sulfide or selenide with moments into a metal, as r²SCAN did GaV₄S₈ in our tests, though most such metals had no gap in HSE06 either.", "r²SCAN+rVV10 can give a metal moments that are too large, or that the real one lacks, and can choose the wrong order."], "caution": "The crystal's structure or ground state is in some doubt; see the notes after the results.", "values": {"band_gap_eV": 0.78, "gap_type": "indirect", "valence_top_at": "zone-boundary point k = (0, 0, 0.5)", "conduction_bottom_at": "zone-boundary point k = (0, 1, 0.5)", "least_direct_gap_eV": 0.89, "least_direct_gap_at": "zone-boundary point k = (0, 0, 0.5)", "band_gap_with_spin_orbit_eV": null}, "structure": {"cell": {"a": 7.126, "b": 12.085, "c": 7.979, "beta": 106.49}, "sites": [["Tl", "2a", 0, 0, 0], ["Tl", "4g", 0, 0.3272, 0], ["Pu", "4h", 0, 0.1659, 0.5], ["V", "2d", 0, 0.5, 0.5], ["Se", "4i", 0.2587, 0, 0.7079], ["Se", "8j", 0.222, 0.3433, 0.6983]], "relaxed_in": "r²SCAN+rVV10", "starting_structure": "a calculated one from the Alexandria database"}, "ground_state": {"method": "r²SCAN+rVV10", "program": "dft", "energy_above_hull_meV_per_atom": 28, "band_gap_eV": 0.0, "band_gap_with_spin_orbit_eV": 0.0, "magnetic_order": "ferromagnetic", "kind_of_order_is_decided_in_this_method": false}, "notes_on_the_results": {"notes": ["Both edges belong to the majority spin.", "The structure was relaxed as a metal's, since r²SCAN+rVV10 leaves it no gap.", "The remaining notes are on the crystal's structure and ground state.", "The ground state's moments on plutonium are the spins alone, without the orbital moments that spin–orbit coupling brings. The real moments on plutonium, and their order, may be quite different, or they may vanish.", "The magnetic order is undecided, since the lowest states are too close to rank with confidence.", "Spin–orbit coupling takes the ground state's density of states at the Fermi level from 0.27 to 0.33 per eV per atom."]}, "run_times": {"this_property": ["HSE06 single point with band energies, 2 runs (12 atoms, 48 k-points, spin-polarised): 37 min (bands at 5 k-points) and 39 min (bands at 7 k-points) on 16 vCPUs (Intel Xeon).", "HSE06 single point with band energies (12 atoms, 48 k-points, bands at 7 k-points, spin-polarised): 17 min on 32 vCPUs (Intel Xeon).", "PBEsol+U single point, 2 runs (12 atoms, 8 k-points, spin-polarised): 11 to 24 s each on 4 vCPUs (Intel Xeon).", "PBEsol+U search for the lowest filling of the orbitals (12 atoms, 8 k-points, spin-polarised, light settings): 88 s on 4 vCPUs (Intel Xeon).", "Together these used 29 vCPU-hours."]}}